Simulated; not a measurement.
{"material": "amorphous Ta₂O₅", "defect": "Ti in place of Ta", "method": "These results are calculated by density functional theory, in the hybrid HSE06 unless a key names another functional. The film is modelled by 6 periodic cells, with no surface, which were chosen from 8 for a low energy and a wide gap. First the learned potential PET-MAD-S 1.6 quenched them from the melt at about 70 K/ps, with springs to keep hot anions from pairing. r²SCAN then aged each by keeping whichever of over 100 local disturbances lowered it, and r²SCAN+rVV10 relaxed it to zero stress. Plain r²SCAN then relaxed its atoms once more. Each site is a random Ta atom of a cell. The film only relaxes about the defect, and isn't melted or annealed with it, so an impurity that was there during growth may be bonded otherwise. Our plane-wave PAW DFT code relaxed each charge at fixed volume and spin, first in r²SCAN (500 eV) from distorted starts and from the neighbouring charges' structures, and then in HSE06 (450 eV) from the best of those, at Γ. Spin–orbit coupling and zero-point motion are left out. Charged cells have Kumagai and Oba's correction, and vertical levels that of Gake et al., both in our own code, with the film's dielectric constants from perturbation theory in r²SCAN, at Γ in one to three of its cells.", "known_error": "In our tests, mostly on vacancies, H and main-group guests in oxides and nitrides, a site's thermodynamic level in HSE06 moved by 0.05 eV in VASP at the same structures (root mean square), by 0.2 in a cell four times as large, and by 0.2 with 60% more starts, which moved a mean of six sites by 0.1. Most hardly moved, and a few by 1 eV or more. Those starts moved HSE06's vertical levels by 0.4 eV, and formation energies in both HSE06 and r²SCAN by 0.2, apart from two sites in Si₃N₄. Where we compared them, HSE06's gaps of such cells lay from about 1.5 eV under measured ones (SiO₂ and AlN) to about 1 over (Nb₂O₅), so whether a level near an edge is in a real film's gap isn't settled.", "check_against_measurements": "In HSE06, eleven vertical levels in amorphous oxides were 0.9 eV from measured absorption, photoemission and detrapping energies (root mean square), which misses our bar of 0.6, though an absorption also has the attraction that these leave out. The error in a change was 1.2 eV, against 2.1 for predicting none. HSE06's thermodynamic levels in two silicate glasses failed against redox potentials in melts: under 80% of pairs were in order, and changes were worse than predicting none. A melt compensates each charge and these cells don't, and the errors follow the defect's charge, by about 1 eV for each unit.", "definitions": "A level is the Fermi level at which two relaxed charges are equal in energy, whatever barrier lies between them. A vertical level keeps the atoms of its first charge, and has no attraction between electron and hole. Each method's edges are its own highest filled and lowest empty levels of the same cell with nothing added. They can be tail states, and they and the film's own traps can lie on the miscoordinated atoms that a fast quench leaves. U is the level at which a charge gains an electron less that at which it loses one. It is given only at sites where every carrier is on or beside the defect, and the spin on the Ti changes in both steps with no bond between anions made or broken, so its mean needn't be the difference of the mean levels. A carrier counts as spread if under about half of it lies in a sphere of 15 atoms' volume. So small a cell can't hold a shallow, hydrogen-like state. A state with no unpaired electron is spin-restricted. Each method has its own state of each charge, which is the lowest that it found, except that one with a spread carrier has to be 0.7 eV lower to count, and one with a carrier trapped elsewhere 0.5 eV. Charges that weren't tried can be lower, as the film itself can trap further carriers. A bond is any contact within 0.45 Å of the covalent radii's sum that no third atom bridges at over 80°. Formation energies have the Fermi level at the method's own valence edge, and exchange atoms with ω-Ti and bcc Ta. They leave out what the glass itself gained, where undoing the defect shows a gain. If the Ti held all the change, its formal valence would be the charge plus 5. An atom's spin or share is that in its Voronoi cell.", "charges_tried": ["0", "−1", "−2", "−3"], "site": "3 of 6", "place_angstrom": [8.75, 0.09, 3.91], "bonds_of_the_Ta_that_was_there_in_r2scan": "O at 1.87, O at 1.87, O at 1.91, O at 1.92, O at 1.98 Å", "the_host_cells_atoms_by_number_of_bonds_in_r2scan": {"O": {"2": 53, "3": 22}, "Ta": {"5": 11, "6": 16, "7": 3}}, "structure_before_relaxing_made_from_the_r2scan_host": {"lattice_angstrom": [[11.624, -0.407, 0.183], [-0.397, 11.579, -0.076], [0.184, -0.077, 10.814]], "positions_angstrom": {"O1": [2.91, 5.74, 5.23], "O2": [9.47, 3.87, 9.41], "O3": [9.46, 6.57, 5.04], "O4": [4.05, 11.35, 11.11], "O5": [1.87, 8.79, 4.01], "O6": [4.8, 4.68, 3.79], "O7": [8.58, 9.22, 6.25], "O8": [9.9, 10.97, 2.96], "O9": [0.18, 5.49, 5.6], "O10": [2.19, 9.93, 1.69], "O11": [-0.23, 8.32, 6.18], "O12": [9.39, 3.57, 1.46], "O13": [-0.16, 4.14, 3.32], "O14": [2.23, 11.22, 5.72], "O15": [3.24, 1.93, 1.43], "O16": [4.48, 6.99, 6.96], "O17": [4.44, 8.81, 9.88], "O18": [5.48, 8.97, 5.09], "O19": [1.56, 3.87, 1.14], "O20": [4.92, 6.21, 9.63], "O21": [5.24, 0.93, 8.6], "O22": [9.74, 9.31, 0.92], "O23": [8.48, 1.84, 3.33], "O24": [10.16, 2.31, 7.24], "O25": [7.59, 8.34, 3.46], "O26": [4.18, 1.59, 3.75], "O27": [10.09, -0.37, 7.92], "O28": [4.41, 3.44, 9.27], "O29": [1.49, 6.33, 2.96], "O30": [11.2, 1.51, 1.53], "O31": [-0.09, 6.08, 8.19], "O32": [5.13, 4.33, 6.66], "O33": [-0.27, 8.4, 2.58], "O34": [5.94, 2.55, 2.35], "O35": [7.23, 10.84, 2.43], "O36": [6.73, 3.68, 8.77], "O37": [1.76, 13.21, -1.05], "O38": [2.32, 7.27, 9.05], "O39": [6.88, 7.98, 7.79], "O40": [6.9, 8.16, 10.64], "O41": [7.65, 4.67, 3.51], "O42": [7.25, 4.02, 0.59], "O43": [9.58, 0.05, 10.85], "O44": [4.47, 10.83, 3.06], "O45": [11.07, 4.9, 0.4], "O46": [9.02, 6.4, 2.07], "O47": [0.69, 7.58, 11.17], "O48": [9.08, 4.74, 6.98], "O49": [2.39, 8.75, 6.8], "O50": [6.99, 10.84, 4.9], "O51": [8.37, 1.56, 9.04], "O52": [4.29, 4.05, 0.85], "O53": [3.9, 2.04, 6.41], "O54": [9.53, 7.35, 7.84], "O55": [-0.35, 10.74, 5.89], "O56": [5.95, 5.96, 11.87], "O57": [0.88, 0.93, 7.91], "O58": [3.18, -1.08, 8.9], "O59": [7.08, 11.04, 7.51], "O60": [3.07, 7.34, 1.13], "O61": [5.25, 8.53, 2.11], "O62": [0.72, -0.31, 0.19], "O63": [7.61, 5.75, 9.79], "O64": [0.04, 9.92, 8.49], "O65": [0.96, 2.04, 5.49], "O66": [4.92, 9.73, 7.63], "O67": [6.52, 6.42, 5.03], "O68": [2.02, 0.41, 3.39], "O69": [6.92, -0.78, 10.13], "O70": [1.96, 4.55, 9.61], "O71": [7.03, 2.34, 6.74], "O72": [9.84, 0.5, 5.37], "O73": [8.9, 9.35, 9.11], "O74": [9.72, 6.78, 10.38], "O75": [2.49, 3.43, 3.85], "Ta76": [10.29, 7.63, 1.27], "Ta77": [10.3, 11.22, 1.13], "Ta78": [0.98, 6.12, 9.67], "Ta79": [5.81, 4.73, 10.26], "Ta80": [4.82, 5.68, 5.52], "Ta81": [10.14, 9.24, 7.38], "Ta82": [10.43, 6.03, 6.7], "Ta83": [1.26, 9.54, 5.57], "Ta84": [11.37, 3.35, 1.74], "Ta85": [1.44, 5.05, 4.26], "Ta86": [9.15, 4.9, 10.83], "Ta87": [5.32, 2.56, 7.62], "Ta88": [5.12, -0.74, 9.55], "Ta89": [1.64, 8.18, 2.1], "Ta90": [2.95, 3.08, 10.59], "Ta91": [7.98, 7.63, 9.27], "Ta92": [4.91, 7.6, 0.51], "Ta93": [6.03, 9.7, 3.36], "Ta94": [8.53, -0.27, 9.2], "Ta95": [7.65, 3.27, 2.39], "Ta96": [1.54, -0.26, 9.19], "Ta97": [6.67, 9.5, 6.53], "Ta98": [4.18, 3.25, 2.73], "Ta99": [2.67, 1.37, 5.02], "Ta100": [3.47, 0.06, 2.2], "Ta101": [11.16, 0.83, 6.7], "Ta102": [8.04, 6.6, 3.88], "Ta103": [8.47, 3.08, 7.84], "Ta104": [3.69, 8.22, 8.07], "Ti105": [8.75, 0.09, 3.91]}}, "gap_in_hse06_ev": 4.79, "gap_in_r2scan_ev": 3.71, "levels": [{"charges": "0/−1", "above_valence_edge_in_hse06_ev": 1.15, "below_conduction_edge_in_hse06_ev": 3.65, "above_valence_edge_in_r2scan_ev": 0.42, "notes_on_hse06": ["Here the spin changes on the atoms beside the Ti, and hardly on the Ti itself."]}, {"charges": "−1/−2", "above_valence_edge_in_hse06_ev": 4.88, "below_conduction_edge_in_hse06_ev": -0.09, "above_valence_edge_in_r2scan_ev": 3.71, "notes_on_hse06": ["Here it lies above the conduction edge, so charge −2 is at best metastable."]}, {"charges": "−2/−3", "above_valence_edge_in_hse06_ev": 4.64, "below_conduction_edge_in_hse06_ev": 0.16, "above_valence_edge_in_r2scan_ev": 3.92, "notes_on_hse06": ["Here a carrier lies mainly on the film's atoms beyond the defect's first neighbours at charge −3, in a trap that the film has anyway or that the defect made."]}, {"charges": "−1/−3", "above_valence_edge_in_hse06_ev": 4.76, "below_conduction_edge_in_hse06_ev": 0.03, "above_valence_edge_in_r2scan_ev": 3.82, "notes_on_hse06": ["Here a carrier lies mainly on the film's atoms beyond the defect's first neighbours at charge −3, in a trap that the film has anyway or that the defect made."]}], "vertical_levels": [{"from_charge": "0", "to_charge": "−1", "above_valence_edge_in_hse06_ev": 2.89, "below_conduction_edge_in_hse06_ev": 1.9}, {"from_charge": "−2", "to_charge": "−1", "above_valence_edge_in_hse06_ev": 3.85, "below_conduction_edge_in_hse06_ev": 0.95}], "states_in_hse06": [{"charge": "0", "unpaired_electrons": 1, "carriers": "on or beside the defect", "lowest_of_the_charges_tried_at_fermi_levels": "below 1.15 eV", "formation_energy_in_r2scan_ev": 1.8, "bonds_of_the_added_Ti": "O at 1.76, O at 1.83, O at 1.83, O at 1.87, O at 2.18 Å", "atoms_with_most_spin": [{"atom": "O35", "spin": 0.9, "from_the_added_atom_angstrom": 2.2, "bonds": "Ta at 2.05, Ti at 2.18 Å"}], "other_minima": [{"uncorrected_energy_over_this_in_hse06_ev": 0.1, "unpaired_electrons": 1}], "unpaired_electrons_tried_in_either_method": [1], "starts": {"HSE06": 3, "r²SCAN": 8}, "largest_force_ev_per_angstrom": 0.017, "relaxed_positions_of_atoms_that_moved_over_0.15_angstrom": {"O23": [8.4, 1.74, 3.26], "O44": [4.65, 10.9, 2.97]}}, {"charge": "−1", "unpaired_electrons": 0, "lowest_of_the_charges_tried_at_fermi_levels": "above 1.15 eV and below 4.76 eV", "formation_energy_in_r2scan_ev": 2.22, "correction_included_in_hse06_ev": 0.18, "bonds_of_the_added_Ti": "O at 1.83, O at 1.84, O at 1.87, O at 1.89, O at 1.93 Å", "unpaired_electrons_tried_in_either_method": [0], "starts": {"HSE06": 1, "r²SCAN": 7}, "largest_force_ev_per_angstrom": 0.029}, {"charge": "−2", "unpaired_electrons": 1, "carriers": "on or beside the defect", "formation_energy_in_r2scan_ev": 5.93, "correction_included_in_hse06_ev": 0.5, "bonds_of_the_added_Ti": "O at 1.92, O at 1.92, O at 1.94, O at 1.94, O at 2.03 Å", "atoms_with_most_spin": [{"atom": "Ti105", "spin": 0.79}], "other_minima": [{"uncorrected_energy_over_this_in_hse06_ev": -0.13, "unpaired_electrons": 1, "carriers": "some trapped elsewhere in the film"}], "unpaired_electrons_tried_in_either_method": [1], "starts": {"HSE06": 2, "r²SCAN": 8}, "largest_force_ev_per_angstrom": 0.02, "relaxed_positions_of_atoms_that_moved_over_0.15_angstrom": {"O41": [7.76, 4.59, 3.59], "O72": [9.98, 0.65, 5.27]}}, {"charge": "−3", "unpaired_electrons": 2, "carriers": "some trapped elsewhere in the film", "lowest_of_the_charges_tried_at_fermi_levels": "above 4.76 eV", "formation_energy_in_r2scan_ev": 9.86, "correction_included_in_hse06_ev": 0.75, "bonds_of_the_added_Ti": "O at 1.92, O at 1.92, O at 1.94, O at 1.94, O at 2.03 Å", "atoms_with_most_spin": [{"atom": "Ti105", "spin": 0.79}, {"atom": "Ta82", "spin": 0.36, "from_the_added_atom_angstrom": 6.5, "bonds": "O at 1.92, O at 1.95, O at 1.97, O at 2.03, O at 2.04, O at 2.11 Å"}, {"atom": "Ta78", "spin": 0.14, "from_the_added_atom_angstrom": 8.4, "bonds": "O at 1.82, O at 1.86, O at 1.89, O at 2.11, O at 2.12 Å"}], "other_minima": [{"uncorrected_energy_over_this_in_hse06_ev": 0.24, "unpaired_electrons": 0}], "unpaired_electrons_tried_in_either_method": [0, 2], "starts": {"HSE06": 4, "r²SCAN": 12}, "largest_force_ev_per_angstrom": 0.032, "relaxed_positions_of_atoms_that_moved_over_0.15_angstrom": {"O41": [7.75, 4.57, 3.58], "O72": [9.99, 0.65, 5.27]}}]}